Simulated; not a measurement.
{"material": "TiRe on AlN(0001)", "family": "contacts to nitride semiconductors", "design": {"semiconductor": "AlN", "face": "(0001)", "contact": "TiRe"}, "name": "TiRe on AlN(0001)", "semiconductor": "AlN", "semiconductor_face": "(0001)", "contact": "TiRe", "contact_structure": "relaxed from COD 1523516", "contact_space_group": "Pm-3m", "spin": "none, so any magnetic order is left out", "terminating_element": null, "segregated_element": null, "method": "Periodic cells of alternating semiconductor and contact, each with two interfaces and its own orientation of the contact, which takes the strain. The learned potential PET-MAD chose each cell's endings and arrangement. Our DFT code then relaxed all but the semiconductor's middle in r²SCAN (PAW, 480 eV). A barrier joins r²SCAN's Fermi level to the bulk's HSE06 band edges through the electrostatic potential in that middle, with spin–orbit coupling in the valence edge. It is the named face's, and the interface energy is the mean of that face's and the opposite one's. The interface energy is against the bulk semiconductor and the strained contact, whose strain energy is the learned potential's, at the chemical potentials given, which are in the middle of any range that is left free, and against the pure element for any added atoms. That with no reservoir has each cell at the potentials that favour it least, of those that the two crystals allow. A relaxation has settled once its forces are under 0.12 eV/Å and the next step promises under 0.03 eV, or once they are under 0.35 eV/Å and two steps have gained under 0.03 eV.", "check_against_measurements": {"summary": "This method failed its comparison with measurements on such contacts. Against published electron barriers of 13 contacts on GaN and AlN, it was 1.16 eV off (root mean square), though studies of n-type and p-type layers differ by more than that among themselves. Within one study, the difference between two contacts was 1.00 eV off, which is worse than the 0.42 eV of predicting none. AlGaN₂, BN, most compounds and interface energies are unchecked. That comparison came before the search was made to favour stoichiometric faces, and a rerun of most of its cases was still worse than predicting none. The calculated gaps of GaN and AlN are 3.15 and 5.61 eV, against a measured 3.43 (Liu et al., MRS Proceedings) and 6.02 (Physical Review B 82, 075208, 2010). So these values are this method's, and aren't known to be a real contact's.", "properties": {}}, "notes": ["with one cell, the barrier is that of the arrangement found, and another search could give a different one", "on this polar face the barrier is rough, as the potential's slope in the semiconductor's middle is followed in a straight line to the face", "every interface is clean and at 0 K; the search lets the outer 3 to 4 Å of each crystal mix, which for a reactive metal can take up most or all of the contact, as that may be only 11 Å thick", "the search is short and can miss the lowest arrangement, and the barriers have no image lowering or band bending", "the k-mesh is shifted to leave out the zone's centre, so states at a band's very edge aren't sampled; a negative barrier means that the Fermi level lies in the band, and its size is rough", "VASP supplied the band edges' small steps from the k-mesh to the true extrema, and the spin–orbit shift", "in choosing the cells, any more or less N than a stoichiometric face has was priced at whichever end of the semiconductor's range of chemical potentials favours it least", "the search could add or remove outer atoms, so the element that meets the contact needn't be the one that usually ends this face"], "electron_barrier_eV": 1.99, "hole_barrier_eV": 3.62, "hse06_band_gap_eV": 5.61, "interface_energy_J_per_m2": 2.66, "interface_energy_with_no_reservoir_J_per_m2": 2.94, "values_are": "means over the cells", "cells_without_a_result": 0, "barrier_standard_error_eV": 0.27, "barrier_standard_error_is": "from the 0.27 eV by which such a contact's cells usually scatter", "chemical_potentials_against_the_elements_eV": {"Al": -1.63, "N": -1.63, "Ti": -0.44, "Re": -0.44}, "cells": [{"contact_face": "(111)", "contact_strains_percent": [6.2, 6.2], "area_angstrom2": 75.2, "formula": "Al81N81Re26Ti32", "electron_barrier_eV": 1.99, "hole_barrier_eV": 3.62, "interface_energy_J_per_m2": 2.66, "rough_electron_barrier_at_the_opposite_face_eV": 2.16, "k_mesh": [4, 4, 1], "largest_force_eV_per_angstrom": 0.079, "relaxation_settled": true, "thickest_mixed_layer_angstrom": 0.0, "contact_atoms": 58, "contact_atoms_over_3.6_angstrom_from_the_semiconductors": 39, "structure_from_the_learned_potential": {"lattice_angstrom": [[9.318, 0.0, 0.0], [-4.659, 8.069, 0.0], [-1.447, -0.051, 35.55]], "species": ["Re", "Re", "Re", "Re", "Ti", "Ti", "Ti", "Ti", "Re", "Re", "Ti", "Ti", "Ti", "Ti", "N", "N", "N", "N", "N", "N", "N", "N", "N", "Al", "Al", "Al", "Al", "Al", "Al", "Al", "Al", "Al", "N", "N", "N", "N", "N", "N", "N", "N", "N", "Al", "Al", "Al", "Al", "Al", "Al", "Al", "Al", "Al", "N", "N", "N", "N", "N", "N", "N", "N", "N", "Al", "Al", "Al", "Al", "Al", "Al", "Al", "Al", "Al", "N", "N", "N", "N", "N", "N", "N", "N", "N", "Al", "Al", "Al", "Al", "Al", "Al", "Al", "Al", "Al", "N", "N", "N", "N", "N", "N", "N", "N", "N", "Al", "Al", "Al", "Al", "Al", "Al", "Al", "Al", "Al", "N", "N", "N", "N", "N", "N", "N", "N", "N", "Al", "Al", "Al", "Al", "Al", "Al", "Al", "Al", "Al", "N", "N", "N", "N", "N", "N", "N", "N", "N", "Al", "Al", "Al", "Al", "Al", "Al", "Al", "Al", "Al", "N", "N", "N", "N", "N", "N", "N", "N", "N", "Al", "Al", "Al", "Al", "Al", "Al", "Al", "Al", "Al", "Al", "N", "N", "N", "N", "N", "N", "N", "N", "N", "Al", "Al", "Al", "Al", "Al", "Al", "Al", "Al", "Ti", "Ti", "Ti", "Ti", "Re", "Re", "Re", "Re", "Ti", "Ti", "Ti", "Ti", "Re", "Re", "Re", "Re", "Ti", "Ti", "Ti", "Ti", "Re", "Re", "Re", "Re", "Ti", "Ti", "Ti", "Ti", "Re", "Re", "Re", "Re", "Ti", "Ti", "Ti", "Ti", "Re", "Re", "Re", "Re", "Ti", "Ti", "Ti", "Ti"], "cartesian_positions_angstrom": [[3.007, 1.836, -14.202], [7.621, 1.855, -14.091], [0.64, 5.902, -14.08], [5.398, 5.831, -14.049], [0.782, 0.478, -13.336], [3.081, 4.442, -13.348], [5.211, 0.573, -13.397], [-1.67, 4.525, -13.275], [-1.568, 7.323, -12.356], [5.281, 3.061, -12.371], [3.048, 1.819, -11.818], [7.564, 1.218, -11.796], [1.178, 6.277, -11.794], [4.902, 6.125, -11.743], [3.096, 5.435, -10.455], [4.604, 8.045, -10.455], [1.589, 8.046, -10.381], [7.753, 2.624, -10.324], [0.046, 5.418, -10.323], [6.149, 5.412, -10.284], [4.585, 2.646, -10.285], [3.106, 0.08, -10.283], [1.676, 2.614, -10.253], [-1.555, 4.48, -9.787], [0.082, 1.785, -9.724], [1.598, 4.409, -9.724], [4.598, 4.436, -9.671], [-3.099, 7.243, -9.672], [3.102, 7.174, -9.654], [-0.021, 7.232, -9.646], [6.145, 1.779, -9.646], [3.112, 1.786, -9.401], [-1.554, 4.482, -7.872], [0.011, 1.784, -7.828], [1.566, 4.476, -7.828], [4.64, 4.471, -7.8], [-3.106, 7.193, -7.8], [3.108, 7.17, -7.796], [-0.003, 7.188, -7.785], [6.195, 1.787, -7.785], [3.119, 1.784, -7.617], [-0.002, 5.369, -7.214], [-1.546, 2.695, -7.214], [-3.103, 5.376, -7.213], [3.097, 5.376, -7.165], [-0.002, 0.007, -7.166], [6.214, -0.002, -7.153], [1.529, 2.702, -7.137], [-1.555, 8.04, -7.102], [4.681, 2.703, -7.101], [-0.001, 0.0, -5.288], [-1.551, 2.691, -5.316], [-3.106, 5.378, -5.316], [3.104, -0.014, -5.248], [1.542, 2.695, -5.27], [-0.001, 5.376, -5.316], [6.213, -0.002, -5.281], [4.67, 2.696, -5.248], [3.104, 5.379, -5.288], [3.106, 7.172, -4.668], [6.222, 1.794, -4.664], [4.663, 4.491, -4.665], [-3.112, 7.164, -4.665], [-0.007, 1.795, -4.668], [-1.553, 4.482, -4.684], [0.004, 7.162, -4.664], [3.103, 1.794, -4.664], [1.547, 4.487, -4.668], [3.106, 7.173, -2.781], [6.212, 1.793, -2.781], [4.659, 4.483, -2.781], [-3.106, 7.173, -2.781], [0.0, 1.793, -2.781], [-1.553, 4.483, -2.781], [0.0, 7.173, -2.781], [3.106, 1.793, -2.781], [1.553, 4.483, -2.781], [0.0, 0.0, -2.193], [-1.553, 2.69, -2.193], [-3.106, 5.38, -2.193], [3.106, 0.0, -2.193], [1.553, 2.69, -2.193], [0.0, 5.38, -2.193], [6.212, 0.0, -2.193], [4.659, 2.69, -2.193], [3.106, 5.38, -2.193], [0.0, 0.0, -0.294], [-1.553, 2.69, -0.294], [-3.106, 5.38, -0.294], [3.106, 0.0, -0.294], [1.553, 2.69, -0.294], [0.0, 5.38, -0.294], [6.212, 0.0, -0.294], [4.659, 2.69, -0.294], [3.106, 5.38, -0.294], [3.106, 7.173, 0.294], [6.212, 1.793, 0.294], [4.659, 4.483, 0.294], [-3.106, 7.173, 0.294], [0.0, 1.793, 0.294], [-1.553, 4.483, 0.294], [0.0, 7.173, 0.294], [3.106, 1.793, 0.294], [1.553, 4.483, 0.294], [3.106, 7.173, 2.193], [6.212, 1.793, 2.193], [4.659, 4.483, 2.193], [-3.106, 7.173, 2.193], [0.0, 1.793, 2.193], [-1.553, 4.483, 2.193], [0.0, 7.173, 2.193], [3.106, 1.793, 2.193], [1.553, 4.483, 2.193], [0.0, 0.0, 2.781], [-1.553, 2.69, 2.781], [-3.106, 5.38, 2.781], [3.106, 0.0, 2.781], [1.553, 2.69, 2.781], [0.0, 5.38, 2.781], [6.212, 0.0, 2.781], [4.659, 2.69, 2.781], [3.106, 5.38, 2.781], [0.019, -0.011, 4.686], [-1.549, 2.693, 4.677], [-3.106, 5.401, 4.686], [3.088, -0.01, 4.686], [1.553, 2.69, 4.726], [0.0, 5.38, 4.726], [6.212, -0.004, 4.677], [4.655, 2.692, 4.677], [3.106, 5.38, 4.725], [3.12, 7.2, 5.248], [6.212, 1.794, 5.224], [4.688, 4.482, 5.249], [-3.106, 7.173, 5.339], [-0.016, 1.768, 5.249], [-1.583, 4.482, 5.25], [-0.014, 7.199, 5.249], [3.122, 1.769, 5.249], [1.553, 4.483, 5.257], [6.213, 1.795, 7.098], [-0.026, 7.222, 7.154], [3.134, 7.221, 7.153], [3.135, 1.747, 7.155], [4.714, 4.484, 7.155], [-0.027, 1.747, 7.154], [-1.606, 4.484, 7.156], [1.554, 4.484, 7.267], [-3.107, 7.174, 7.346], [3.217, 5.446, 7.603], [-0.11, 5.446, 7.603], [1.553, 2.561, 7.603], [4.684, 2.678, 7.694], [6.213, 0.03, 7.691], [7.742, 2.677, 7.695], [3.128, 0.013, 7.908], [6.212, 5.356, 7.91], [9.295, 0.014, 7.91], [1.554, 4.482, 9.276], [3.119, 5.388, 9.508], [-0.011, 5.387, 9.51], [1.552, 2.675, 9.509], [6.213, 0.032, 9.552], [4.687, 2.675, 9.556], [7.737, 2.674, 9.558], [3.178, 0.042, 9.93], [6.212, 5.3, 9.933], [9.247, 0.041, 9.933], [0.184, 7.074, 10.31], [6.211, 1.792, 10.318], [3.11, 2.002, 10.313], [-1.375, 4.376, 10.315], [2.923, 7.074, 10.316], [4.481, 4.377, 10.316], [-0.005, 2.001, 10.318], [-3.105, 7.176, 10.563], [1.555, 4.495, 12.087], [6.214, 4.723, 12.278], [8.743, 0.329, 12.282], [3.689, 0.332, 12.276], [-0.803, 3.124, 12.772], [3.909, 3.13, 12.765], [1.555, 7.202, 12.775], [-3.106, 7.172, 13.164], [6.217, 1.795, 13.646], [1.551, 1.839, 13.714], [3.845, 5.808, 13.735], [-0.735, 5.806, 13.732], [1.55, 4.482, 14.506], [6.214, 4.468, 14.656], [8.525, 0.45, 14.66], [3.897, 0.448, 14.644], [-3.109, 7.166, 15.596], [-0.771, 3.137, 15.435], [1.553, 7.16, 15.448], [3.876, 3.138, 15.414], [-0.759, 5.81, 16.296], [1.548, 1.809, 16.263], [3.861, 5.811, 16.302], [6.213, 1.788, 16.253], [8.514, 0.448, 17.191], [6.214, 4.455, 17.185], [3.906, 0.446, 17.166], [1.548, 4.486, 17.168], [-3.109, 7.16, 18.046], [-0.78, 3.135, 18.055], [1.554, 7.16, 18.09], [3.879, 3.137, 17.981], [6.213, 1.781, 18.85], [3.872, 5.82, 18.864], [1.547, 1.796, 18.804], [-0.767, 5.816, 18.866], [8.524, 0.44, 19.795], [6.23, 4.462, 19.813], [3.892, 0.435, 19.708], [1.545, 4.486, 19.774], [3.876, 3.132, 20.509], [1.549, 7.171, 20.728], [-0.77, 3.128, 20.634], [-3.112, 7.174, 20.544]]}, "structure_relaxed_in_r2scan": {"lattice_angstrom": [[9.318, 0.0, 0.0], [-4.659, 8.069, 0.0], [-1.411, -0.073, 35.532]], "species": ["Re", "Re", "Re", "Re", "Ti", "Ti", "Ti", "Ti", "Re", "Re", "Ti", "Ti", "Ti", "Ti", "N", "N", "N", "N", "N", "N", "N", "N", "N", "Al", "Al", "Al", "Al", "Al", "Al", "Al", "Al", "Al", "N", "N", "N", "N", "N", "N", "N", "N", "N", "Al", "Al", "Al", "Al", "Al", "Al", "Al", "Al", "Al", "N", "N", "N", "N", "N", "N", "N", "N", "N", "Al", "Al", "Al", "Al", "Al", "Al", "Al", "Al", "Al", "N", "N", "N", "N", "N", "N", "N", "N", "N", "Al", "Al", "Al", "Al", "Al", "Al", "Al", "Al", "Al", "N", "N", "N", "N", "N", "N", "N", "N", "N", "Al", "Al", "Al", "Al", "Al", "Al", "Al", "Al", "Al", "N", "N", "N", "N", "N", "N", "N", "N", "N", "Al", "Al", "Al", "Al", "Al", "Al", "Al", "Al", "Al", "N", "N", "N", "N", "N", "N", "N", "N", "N", "Al", "Al", "Al", "Al", "Al", "Al", "Al", "Al", "Al", "N", "N", "N", "N", "N", "N", "N", "N", "N", "Al", "Al", "Al", "Al", "Al", "Al", "Al", "Al", "Al", "Al", "N", "N", "N", "N", "N", "N", "N", "N", "N", "Al", "Al", "Al", "Al", "Al", "Al", "Al", "Al", "Ti", "Ti", "Ti", "Ti", "Re", "Re", "Re", "Re", "Ti", "Ti", "Ti", "Ti", "Re", "Re", "Re", "Re", "Ti", "Ti", "Ti", "Ti", "Re", "Re", "Re", "Re", "Ti", "Ti", "Ti", "Ti", "Re", "Re", "Re", "Re", "Ti", "Ti", "Ti", "Ti", "Re", "Re", "Re", "Re", "Ti", "Ti", "Ti", "Ti"], "cartesian_positions_angstrom": [[3.005, 1.843, -14.187], [7.595, 1.853, -14.085], [0.636, 5.922, -14.08], [5.375, 5.846, -14.075], [0.768, 0.482, -13.332], [3.076, 4.449, -13.341], [5.189, 0.58, -13.391], [-1.677, 4.537, -13.317], [-1.582, 7.366, -12.347], [5.239, 3.054, -12.352], [3.014, 1.838, -11.814], [7.559, 1.278, -11.81], [1.129, 6.256, -11.807], [4.964, 6.094, -11.76], [3.09, 5.436, -10.372], [4.602, 8.056, -10.373], [1.588, 8.05, -10.343], [7.762, 2.636, -10.257], [0.047, 5.409, -10.256], [6.168, 5.404, -10.213], [4.582, 2.65, -10.237], [3.101, 0.086, -10.235], [1.663, 2.626, -10.185], [-1.547, 4.48, -9.766], [0.073, 1.79, -9.706], [1.593, 4.421, -9.704], [4.596, 4.44, -9.685], [-3.102, 7.248, -9.686], [3.1, 7.177, -9.653], [-0.026, 7.238, -9.66], [6.142, 1.784, -9.659], [3.11, 1.791, -9.395], [-1.551, 4.482, -7.818], [0.01, 1.783, -7.778], [1.567, 4.48, -7.777], [4.638, 4.474, -7.772], [-3.109, 7.196, -7.772], [3.105, 7.174, -7.759], [-0.002, 7.19, -7.762], [6.196, 1.787, -7.761], [3.122, 1.784, -7.59], [0.0, 5.374, -7.218], [-1.547, 2.693, -7.218], [-3.106, 5.38, -7.228], [3.101, 5.379, -7.168], [-0.002, 0.005, -7.168], [6.212, 0.0, -7.162], [1.532, 2.702, -7.147], [-1.555, 8.04, -7.114], [4.684, 2.706, -7.114], [-0.001, 0.001, -5.268], [-1.553, 2.691, -5.296], [-3.106, 5.38, -5.302], [3.105, -0.014, -5.237], [1.544, 2.695, -5.254], [-0.001, 5.379, -5.297], [6.211, 0.0, -5.266], [4.67, 2.698, -5.237], [3.105, 5.38, -5.268], [3.106, 7.173, -4.681], [6.222, 1.795, -4.677], [4.664, 4.493, -4.679], [-3.112, 7.163, -4.679], [-0.007, 1.796, -4.682], [-1.554, 4.484, -4.699], [0.004, 7.163, -4.677], [3.104, 1.794, -4.681], [1.547, 4.487, -4.682], [3.106, 7.173, -2.781], [6.212, 1.793, -2.781], [4.659, 4.483, -2.781], [-3.106, 7.173, -2.781], [0.0, 1.793, -2.781], [-1.553, 4.483, -2.781], [0.0, 7.173, -2.781], [3.106, 1.793, -2.781], [1.553, 4.483, -2.781], [0.0, 0.0, -2.193], [-1.553, 2.69, -2.193], [-3.106, 5.38, -2.193], [3.106, 0.0, -2.193], [1.553, 2.69, -2.193], [0.0, 5.38, -2.193], [6.212, 0.0, -2.193], [4.659, 2.69, -2.193], [3.106, 5.38, -2.193], [0.0, 0.0, -0.294], [-1.553, 2.69, -0.294], [-3.106, 5.38, -0.294], [3.106, 0.0, -0.294], [1.553, 2.69, -0.294], [0.0, 5.38, -0.294], [6.212, 0.0, -0.294], [4.659, 2.69, -0.294], [3.106, 5.38, -0.294], [3.106, 7.173, 0.294], [6.212, 1.793, 0.294], [4.659, 4.483, 0.294], [-3.106, 7.173, 0.294], [0.0, 1.793, 0.294], [-1.553, 4.483, 0.294], [0.0, 7.173, 0.294], [3.106, 1.793, 0.294], [1.553, 4.483, 0.294], [3.106, 7.173, 2.193], [6.212, 1.793, 2.193], [4.659, 4.483, 2.193], [-3.106, 7.173, 2.193], [0.0, 1.793, 2.193], [-1.553, 4.483, 2.193], [0.0, 7.173, 2.193], [3.106, 1.793, 2.193], [1.553, 4.483, 2.193], [0.0, 0.0, 2.781], [-1.553, 2.69, 2.781], [-3.106, 5.38, 2.781], [3.106, 0.0, 2.781], [1.553, 2.69, 2.781], [0.0, 5.38, 2.781], [6.212, 0.0, 2.781], [4.659, 2.69, 2.781], [3.106, 5.38, 2.781], [0.018, -0.011, 4.675], [-1.548, 2.693, 4.666], [-3.106, 5.402, 4.675], [3.086, -0.011, 4.675], [1.553, 2.692, 4.705], [0.001, 5.379, 4.705], [6.212, -0.006, 4.666], [4.654, 2.693, 4.666], [3.104, 5.378, 4.705], [3.121, 7.195, 5.26], [6.212, 1.793, 5.232], [4.685, 4.486, 5.26], [-3.107, 7.173, 5.358], [-0.012, 1.769, 5.26], [-1.58, 4.485, 5.261], [-0.016, 7.195, 5.26], [3.117, 1.769, 5.26], [1.552, 4.483, 5.282], [6.213, 1.793, 7.088], [-0.028, 7.214, 7.146], [3.132, 7.214, 7.145], [3.128, 1.75, 7.145], [4.708, 4.486, 7.145], [-0.023, 1.749, 7.145], [-1.603, 4.487, 7.147], [1.552, 4.483, 7.262], [-3.107, 7.174, 7.328], [3.213, 5.442, 7.644], [-0.108, 5.442, 7.646], [1.552, 2.565, 7.643], [4.683, 2.676, 7.714], [6.211, 0.027, 7.716], [7.741, 2.677, 7.717], [3.128, 0.014, 7.93], [6.21, 5.355, 7.932], [9.294, 0.014, 7.932], [1.553, 4.482, 9.354], [3.122, 5.389, 9.522], [-0.016, 5.388, 9.526], [1.552, 2.67, 9.52], [6.212, 0.028, 9.553], [4.686, 2.674, 9.55], [7.739, 2.674, 9.554], [3.167, 0.036, 9.909], [6.21, 5.31, 9.911], [9.251, 0.038, 9.912], [0.18, 7.079, 10.347], [6.212, 1.792, 10.318], [3.115, 1.998, 10.343], [-1.383, 4.374, 10.348], [2.924, 7.076, 10.35], [4.486, 4.372, 10.344], [-0.007, 1.999, 10.35], [-3.109, 7.177, 10.56], [1.546, 4.499, 12.189], [6.207, 4.726, 12.299], [8.725, 0.342, 12.305], [3.682, 0.339, 12.3], [-0.816, 3.128, 12.764], [3.913, 3.127, 12.756], [1.546, 7.216, 12.765], [-3.111, 7.18, 13.128], [6.197, 1.808, 13.676], [1.543, 1.823, 13.717], [3.856, 5.826, 13.726], [-0.758, 5.823, 13.733], [1.558, 4.483, 14.557], [6.215, 4.472, 14.677], [8.534, 0.453, 14.674], [3.899, 0.452, 14.661], [-3.097, 7.156, 15.582], [-0.786, 3.142, 15.442], [1.55, 7.176, 15.448], [3.881, 3.144, 15.424], [-0.743, 5.801, 16.308], [1.552, 1.812, 16.273], [3.865, 5.813, 16.299], [6.226, 1.787, 16.278], [8.542, 0.434, 17.192], [6.23, 4.46, 17.206], [3.915, 0.432, 17.18], [1.559, 4.489, 17.177], [-3.097, 7.165, 18.04], [-0.765, 3.129, 18.067], [1.567, 7.164, 18.083], [3.901, 3.127, 17.981], [6.256, 1.764, 18.862], [3.889, 5.814, 18.852], [1.564, 1.795, 18.806], [-0.735, 5.801, 18.877], [8.552, 0.422, 19.779], [6.251, 4.456, 19.798], [3.913, 0.427, 19.694], [1.579, 4.478, 19.758], [3.901, 3.122, 20.502], [1.587, 7.146, 20.729], [-0.719, 3.102, 20.656], [-3.095, 7.164, 20.536]]}}], "notes_on_the_results": {"notes": ["the search could add or remove atoms at the chemical potentials given, as if from a reservoir, and the interface energy includes what that gained; had the two crystals been their only source, with pure elements left over, the same cells would give 2.94 J/m², or less if those elements reacted in turn"]}, "run_times": ["structure search with the learned potential PET-MAD, 2 runs (178 to 220 atoms): 796 to 874 s each on 16 vCPUs (AMD EPYC).", "r²SCAN relaxation in our DFT code (220 atoms): 588 s on 16 vCPUs (Intel Xeon).", "r²SCAN single point in our DFT code (220 atoms): 1,841 s on 16 vCPUs (Intel Xeon)."]}